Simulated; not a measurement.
{"formula": "K2Ag2ThS4", "space_group": "C2/m", "property": "relaxed structure and formation energy", "method": {"name": "r²SCAN+rVV10", "program": "our DFT code"}, "notes": ["A learned potential took the relaxation's first steps, and DFT finished it. No distortion of lower symmetry was looked for, except any that an order of spins or orbitals brings, so the crystal may be unstable against one.", "The values with spin–orbit coupling rest on a further run, with no atom moved. All the others leave it out. In our tests on ThN and ThTe, the coupling raised the formation energy by 0.01 eV per atom in our DFT code, but by 0.06 and 0.03 in VASP.", "The hull is built from a list of measured and predicted phases of these elements, in the same method. Most of those were relaxed by a learned potential and then loosely by DFT, which in a few left the potential's cell as it was.", "In our tests the cohesive energies of 22 transition metals missed by 0.4 eV per atom on average, and a compound carries its elements' errors in proportion.", "In our tests the cohesive energies of Th to Cm missed by up to 1 eV per atom.", "A label such as S1 counts that element's sites, in the structure's order.", "The formation energy is relative to bcc K, fcc Ag, fcc Th and orthorhombic S₈.", "Our list of phases has no other structure of this formula, so none was compared.", "Thorium has no stable isotope, so this crystal is radioactive.", "r²SCAN+rVV10 puts Cu's and Ag's filled d levels too high, so such a compound's gap is typically 0.6 to 1.1 eV too narrow, and can close."], "structure": {"cell": {"a": 14.988, "b": 4.145, "c": 7.647, "beta": 110.86}, "sites": [["K", "4i", 0.1367, 0, 0.5679], ["Ag", "4i", 0.318, 0, 0.0137], ["Th", "2a", 0, 0, 0], ["S", "4i", 0.1972, 0, 0.201], ["S", "4i", 0.489, 0, 0.2426]], "relaxed_in": "r²SCAN+rVV10", "before_relaxation": {"source": "a calculated one, made by putting other elements into a structure from the Materials Project or the Crystallography Open Database and relaxing it with the learned potential PET-OMat", "space_group": "C2/m", "cell": {"a": 15.135, "b": 4.197, "c": 7.817, "beta": 110.3}, "sites": [["K", "4i", 0.1383, 0, 0.5686], ["Ag", "4i", 0.3195, 0, 0.0114], ["Th", "2a", 0, 0, 0], ["S", "4i", 0.1954, 0, 0.1946], ["S", "4i", 0.4888, 0, 0.2361]]}}, "values": {"formation_energy_eV_per_atom": -1.371, "energy_above_hull_meV_per_atom": 0, "cohesive_energy_eV_per_atom": 4.35, "band_gap_eV": 1.84, "gap_is_direct": true, "least_direct_gap_eV": 1.84, "density_g_per_cm3": 4.89, "volume_Å3_per_atom": 24.66, "magnetic_order": "none", "formation_energy_with_spin_orbit_eV_per_atom": -1.37, "band_gap_with_spin_orbit_eV": 1.83, "least_direct_gap_with_spin_orbit_eV": 1.83, "dimensions_of_bonding": 3, "is_polar": false, "nearest_neighbours_Å": {"Ag–S": 2.54, "Th–S": 2.8, "K–S": 3.24}, "neighbours": {"K": "7 S (3 at 3.24, 2 at 3.39 and 2 at 3.45 Å)", "Ag": "4 S (1 at 2.54, 2 at 2.60 and 1 at 2.68 Å), 2 Ag at 2.86 Å and 2 Th at 3.46 Å [AgS₄ tetrahedron, angles 106 to 114°]", "Th": "6 S (2 at 2.80 and 4 at 2.83 Å) and 4 Ag at 3.46 Å [ThS₆ octahedron, angles 86 to 94°]", "S1": "3 Ag (2 at 2.60 and 1 at 2.68 Å), 1 Th at 2.80 Å and 3 K at 3.24 Å", "S2": "1 Ag at 2.54 Å, 2 Th at 2.83 Å and 4 K (2 at 3.39 and 2 at 3.45 Å)"}, "shortest_distances_of_other_pairs_Å": {"K–Ag": 3.52, "K–K": 3.85}, "lowest_mixture_of_other_formulas": [{"formula": "K2ThS3", "space_group": "C2/m", "share_of_atoms": 0.444, "formation_energy_eV_per_atom": -1.986, "structure_is_from": "Alexandria"}, {"formula": "KAg5S3", "space_group": "P-62c", "share_of_atoms": 0.333, "formation_energy_eV_per_atom": -0.383, "structure_is_from": "the Materials Project"}, {"formula": "KAgThS3", "space_group": "Cmcm", "share_of_atoms": 0.222, "formation_energy_eV_per_atom": -1.619, "structure_is_by_analogy": true}], "energy_above_that_mixture_meV_per_atom": -1}, "notes_on_the_results": {"notes": ["Through its 4 S, Ag shares edges with 2 Ag and 2 Th, and corners with 2 Ag (Ag–S–Ag 106°) and 1 Th. Through its 6 S, Th shares edges with 4 Ag and 2 Th, and corners with 2 Ag. That count leaves out K.", "No moments survive from a start with parallel spins.", "The band gap is direct, at Γ."], "on_the_method": {"known_error": "On compounds with a large volume per atom in our tests, it missed measured formation enthalpies by 0.06 eV per atom and volumes by 1.7% on average. Its competing phases and elements may have used any of our builds. Put on one zero, their energies agreed within 0.13 meV per atom in nine of ten, but about one magnetic run in fifty ended in another state."}}, "run_times": {"relaxation_and_ground_state": ["The learned potential PET-MAD, first guess at the structure, which DFT may not use (9 atoms): 13 s on 4 vCPUs (AMD EPYC).", "Our DFT code, r²SCAN+rVV10 single point, 3 runs (9 atoms): from 5 s (36 k-points) to 19 s (200 k-points) on 4 vCPUs, summing to 43 s.", "Our DFT code, r²SCAN+rVV10 relaxation (9 atoms, 48 k-points, 6 steps): 20 s on 4 vCPUs (Intel Xeon 6975P-C).", "Our DFT code, r²SCAN+rVV10 single point with band energies, 2 runs (9 atoms, 48 k-points): 4 s (bands at 5 k-points) and 25 s (bands at 88 k-points) on 4 vCPUs (Intel Xeon).", "Our DFT code, r²SCAN+rVV10+SOC single point with band energies (9 atoms, 36 k-points, bands at 10 k-points): 15 s on 4 vCPUs (Intel Xeon 6975P-C).", "Together these used 8.0 vCPU-minutes."]}}